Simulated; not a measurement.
{"formula": "BiZnF5", "space_group": "C2/c", "property": "electronic permittivity and Born charges", "method": {"name": "HSE06 perturbation theory, with the ions held, on the structure from r²SCAN", "program": "dft", "known_error": "In our tests of HSE06 on 19 crystals without moments, the electronic permittivity was typically 2% from the measured one, and at worst 35% too low."}, "notes": ["The indices and the reflectance, at normal incidence, hold well below the gap and above the vibrations, and the polarisability is by Clausius and Mossotti's relation. A single permittivity is a mean over directions, and the single index and the reflectance follow from the mean electronic permittivity. The principal indices are listed lowest first, and the birefringence is their spread.", "Tensors have x along a and y in the plane of a and b, and a Born tensor is that of the atom at its site's listed position, with a row for each direction of the field. An element's sites are numbered in the structure's order.", "The structure's stability wasn't tested in HSE06.", "The values leave out spin–orbit coupling.", "The remaining notes are on the crystal's structure and ground state.", "Without spin–orbit coupling, the gap in r²SCAN of a compound of Pb, Bi or Po can be far wider than the real one, as it is in PbTe and Bi₂Te₃.", "With spin–orbit coupling a gap in r²SCAN is usually too narrow, so it needn't be nearer the real one than the gap without."], "caution": "The crystal's structure or ground state is in some doubt; see the notes after the results.", "structure": {"cell": {"a": 9.16, "b": 6.74, "c": 7.724, "beta": 114.88}, "sites": [["Bi", "4e", 0, 0.4465, 0.25], ["Zn", "4a", 0, 0, 0], ["F", "4e", 0, 0.0918, 0.25], ["F", "8f", 0.0033, 0.3071, 0.9582], ["F", "8f", 0.2357, 0.0091, 0.6194]], "relaxed_in": "r²SCAN", "starting_structure": "a calculated one from the Alexandria database"}, "values": {"electronic_permittivity": 2.53, "refractive_index": 1.59, "principal_refractive_indices": [1.568, 1.599, 1.602], "birefringence": 0.034, "reflectance_below_the_gap": 0.052, "electronic_polarisability_Å3_per_formula_unit": 8.71, "electronic_permittivity_tensor": [[2.56, 0, 0], [0, 2.46, 0], [0, 0, 2.56]], "born_charges_e": [{"site": "Bi", "mean": 4.2, "tensor": [[4.28, 0, -0.17], [0, 3.77, 0], [-0.16, 0, 4.55]]}, {"site": "Zn", "mean": 2.55, "tensor": [[2.66, -0.11, 0.22], [-0.24, 2.69, 0.37], [0.2, 0.15, 2.31]]}, {"site": "F1", "mean": -1.31, "tensor": [[-0.81, 0, 0.29], [0, -1.81, 0], [0.29, 0, -1.31]]}, {"site": "F2", "mean": -1.44, "tensor": [[-0.81, -0.18, 0.6], [-0.14, -1.69, 0.31], [0.6, 0.38, -1.82]]}, {"site": "F3", "mean": -1.28, "tensor": [[-2.26, -0.22, -0.77], [-0.15, -0.64, -0.01], [-0.77, -0.08, -0.95]]}]}, "ground_state": {"method": "r²SCAN", "program": "dft", "energy_above_hull_meV_per_atom": 61, "magnetic_order": "none"}, "notes_on_the_results": {"notes": ["The remaining notes are on the crystal's structure and ground state.", "Learned potentials relaxed some other structures of this formula and put them higher, and DFT didn't calculate them, so one may still be lower."]}, "run_times": {"this_property": ["HSE06 single point (14 atoms, 15 k-points): 9 s on 16 vCPUs (Intel Xeon).", "HSE06 DFPT permittivity and Born charges with their ground state (14 atoms, 15 k-points, further k-points of its own for the field's response): 63 s on 16 vCPUs (AMD EPYC).", "Together these used 19 vCPU-minutes."]}}